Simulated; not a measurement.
{"formula": "GdScV2O8", "space_group": "I-4m2", "property": "magnetic ground state among collinear orders", "method": {"name": "r²SCAN", "program": "dft", "known_error": "On compounds whose moments are Gd's in our tests, it told rightly whether a magnet has a net moment or is an antiferromagnet in 74 of 88, and gave a net moment to 14 of the 68 antiferromagnets. Its competing phases and elements may have used any of our builds. Put on one zero, their energies agreed within 0.13 meV per atom in nine of ten, but about one magnetic run in fifty ended in another state."}, "notes": ["The moments are spins alone, and a site's is that within a sphere whose radius is about 0.4 of its atom's shortest bond.", "In a wide-gap oxide of Ti, V, Nb, Ta, Mo or W, the gap in r²SCAN is typically 0 to 15% below the measured edge of absorption, by our tests."], "caution": "Some of these results are doubtful; see the notes after them.", "values": {"magnetic_order": "ferromagnetic", "kind_of_order_is_decided_in_this_method": false, "net_moment_μB_per_formula_unit": 7.0, "magnetisation_T": 0.53, "site_moments_μB": {"Gd": 6.85}, "list_of_orders": [{"order": "parallel spins", "energy_meV_per_magnetic_atom": 0}, {"order": "spins opposed in half of the Gd–Gd pairs at 5.85 Å, all at 6.21 Å and half at 7.02 Å", "energy_meV_per_magnetic_atom": 0.0}, {"order": "spins opposed in half of the Gd–Gd pairs at 5.85 Å, all at 6.21 Å and all at 7.02 Å", "energy_meV_per_magnetic_atom": 0.0}, {"order": "spins opposed in half of the Gd–Gd pairs at 5.85 Å, none at 6.21 Å and all at 7.02 Å", "energy_meV_per_magnetic_atom": 0.0}, {"order": "spins opposed in all of the Gd–Gd pairs at 5.85 Å, none at 6.21 Å and none at 7.02 Å", "energy_meV_per_magnetic_atom": 0.1}]}, "structure": {"cell": {"a": 7.018, "c": 6.208}, "sites": [["Gd", "2a", 0, 0, 0], ["Sc", "2c", 0, 0.5, 0.25], ["V", "2b", 0, 0, 0.5], ["V", "2d", 0, 0.5, 0.75], ["O", "8i", 0.1924, 0, 0.6695], ["O", "8i", 0.3192, 0, 0.0678]], "relaxed_in": "r²SCAN", "starting_structure": "a calculated one, made by putting other elements into a structure from the Materials Project or the Crystallography Open Database and relaxing it with the learned potential PET-OMat"}, "ground_state": {"method": "r²SCAN", "program": "dft", "energy_above_hull_meV_per_atom": 26}, "notes_on_the_results": {"notes": ["By their coarse meshes of k-points, the list's energies can be several meV off.", "The lowest orders that were compared lie within 1 meV per magnetic atom of each other, so in this method the crystal would order only below about 10 K, if at all, unless other pairs of spins couple more strongly.", "The magnetic order is undecided, since the lowest states are too close to rank with confidence. One of them has opposed spins and no net moment, and the values are for another.", "This is the lowest state found from five collinear starts. The list's distances and energies, per Gd, are from rougher runs with fewer k-points, on the structure relaxed from parallel spins. With the full k-points, and relaxed only where that promised a gain, the best other state lies within 0.1 meV per Gd of it."]}}